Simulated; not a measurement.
{"formula": "Ca4Ti3O10", "space_group": "I4/mmm", "property": "band gap under pressure", "method": {"name": "r²SCAN, from cells of slightly less and more volume with the shape and atoms relaxed, at 0 K", "program": "dft", "known_error": "In our tests of r²SCAN on nine mostly stiff crystals without moments, the gap's dE/d ln V was on average 1.0 eV from the measured one and its dE/dP 7 meV per GPa, though a soft crystal's error per GPa can be many times that."}, "notes": ["The remaining notes are on the crystal's structure and ground state.", "The gap in r²SCAN is typically 20 to 30% too narrow, by our tests."], "caution": "Some of these results are doubtful; see the notes after them.", "values": {"gap_slope_with_pressure_meV_per_GPa": 9.2, "gap_slope_with_log_volume_eV": -1.59, "least_direct_gap_slope_with_log_volume_eV": -0.94, "hydrostatic_bulk_modulus_GPa": 174}, "structure": {"cell": {"a": 3.847, "c": 27.157}, "sites": [["Ca", "4e", 0, 0, 0.2968], ["Ca", "4e", 0, 0, 0.4309], ["Ti", "2a", 0, 0, 0], ["Ti", "4e", 0, 0, 0.1435], ["O", "4c", 0, 0.5, 0], ["O", "4e", 0, 0, 0.0709], ["O", "4e", 0, 0, 0.2141], ["O", "8g", 0, 0.5, 0.1418]], "relaxed_in": "r²SCAN", "starting_structure": "a calculated one from the Open Quantum Materials Database"}, "ground_state": {"method": "r²SCAN", "program": "dft", "energy_above_hull_meV_per_atom": 51, "band_gap_eV": 2.29, "magnetic_order": "none"}, "notes_on_the_results": {"notes": ["With 2% less and more volume (steps of 0.02 in ln V), and the shape and atoms relaxed, the pressure changes by +3.63 and −3.32 GPa, which is a bulk modulus of 174 GPa. Each 1% of volume changes a by 0.33% and c by 0.33%.", "The r²SCAN gap changes by +31 meV when squeezed and by −33 meV when stretched, so dE/d ln V is −1.59 eV and dE/dP is 9.2 meV per GPa.", "The least direct gap changes by +17 meV when squeezed and by −20 meV when stretched, so its dE/d ln V is −0.94 eV and its dE/dP is 5.4 meV per GPa.", "Its elastic constants didn't settle whether the structure is mechanically stable, and these results are for it with its symmetry kept.", "A slope of under 1 eV in the volume is within the method's error, so even its sign is unsure.", "The remaining notes are on the crystal's structure and ground state.", "Another structure of this formula, one from the Materials Project in space group Pbca, lies 44 meV per atom below the crystal."]}, "run_times": {"this_property": ["r²SCAN relaxation in a fixed cell, 5 runs (17 atoms, 200 k-points): from 9 s (4 steps) to 13 s (5 steps) on 16 vCPUs (AMD EPYC), summing to 58 s.", "r²SCAN single point with band energies, 3 runs (17 atoms, 49 k-points, bands at 29 k-points): 11 to 15 s each on 4 vCPUs (AMD EPYC), summing to 41 s.", "Together these used 18 vCPU-minutes."]}}